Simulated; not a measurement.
{"formula": "RbTlMnBr4", "space_group": "P2_1/m", "property": "magnetic ordering temperature, exchange couplings and magnons", "method": {"name": "r²SCAN+U+rVV10 (U = 1.7 eV on Mn) fit to collinear orders' energies, with a classical Monte Carlo", "program": "The DFT code and UppASD 6.0.2", "known_error": "On oxides and fluorides with a U it was mostly too low, and came within a quarter of the measured ordering temperature for 7 of 9 in our first test but only 1 of 11 in a second, where it gave 0.1 to 2 times the measured one, and it was far too high for a ferromagnetic iodide."}, "notes": ["These values belong to the calculated collinear order, which may well not be the real one, and another order would have others.", "The couplings are from the energies of collinear orders, with the relaxed crystal held. 17 runs were made, in cells of up to 28 atoms. The k-meshes have 12 to 24 points.", "The model leaves out anisotropy, which can hold a collinear order against a small gain.", "The Curie–Weiss temperature is much rougher than an ordering temperature, and can have the wrong sign where couplings compete.", "A coupling's neighbours are the number of such pairs that an atom of its first site has, on average.", "With the same couplings, quantum spins S would have mean-field and Curie–Weiss temperatures (S + 1)/S times as large as these classical ones.", "With a U the couplings and magnons may still be too strong. Classical spins order too low, which can hide that in the temperature.", "The values leave out spin–orbit coupling.", "The remaining notes are on the crystal's structure and ground state.", "In our tests on five chlorides and bromides, the gap in r²SCAN with a U was up to 1.5 eV too narrow.", "With spin–orbit coupling a gap in r²SCAN+U+rVV10 is usually too narrow, so it needn't be nearer the real one than the gap without.", "r²SCAN+U+rVV10 can choose the wrong magnetic order, or give one to a crystal that really has none."], "caution": "Some of these results are doubtful; see the notes after them.", "values": {"neel_temperature_K": null, "mean_field_temperature_K": null, "curie_weiss_temperature_K": -5.1, "model_keeps_the_order": false, "magnon_bandwidth_meV": null, "mean_spins_with_what_they_induce_μB": {"Mn": 5.0}, "chief_couplings": [{"pair": "Mn–Mn", "distance_Å": 6.05, "neighbours": 2, "spins": "half opposed", "J_meV": -0.15}, {"pair": "Mn–Mn", "distance_Å": 6.33, "neighbours": 2, "spins": "half opposed", "J_meV": 0.02}, {"pair": "Mn–Mn", "distance_Å": 6.99, "neighbours": 2, "spins": "half opposed", "J_meV": -0.13}, {"pair": "Mn–Mn", "distance_Å": 7.27, "neighbours": 2, "spins": "opposed", "J_meV": -0.08}, {"pair": "Mn–Mn", "distance_Å": 7.4, "neighbours": 2, "spins": "opposed", "J_meV": -0.24}, {"pair": "Mn–Mn", "distance_Å": 8.58, "neighbours": 2, "spins": "half opposed", "J_meV": -0.05}, {"pair": "Mn–Mn", "distance_Å": 9.39, "neighbours": 2, "spins": "parallel", "J_meV": -0.02}]}, "structure": {"cell": {"a": 7.274, "b": 7.397, "c": 9.394, "beta": 109.56}, "sites": [["Rb", "2e", 0.2001, 0.25, 0.0398], ["Tl", "2e", 0.2811, 0.25, 0.5776], ["Mn", "2e", 0.7869, 0.25, 0.2197], ["Br", "2e", 0.5684, 0.25, 0.3729], ["Br", "2e", 0.6235, 0.25, 0.9378], ["Br", "4f", 0.0234, 0.5077, 0.286]], "relaxed_in": "r²SCAN+U+rVV10 (U = 1.7 eV on Mn)", "starting_structure": "a calculated one from the Alexandria database"}, "ground_state": {"method": "r²SCAN+U+rVV10", "program": "dft", "energy_above_hull_meV_per_atom": 43, "magnetic_order": "antiferromagnetic"}, "notes_on_the_results": {"notes": ["They are fitted to E = −Σ J e·e over pairs of unit vectors, so a positive J favours parallel spins. There are 7 couplings, out to 9.4 Å, which take in those of longer bonds. The fit misses the energies by 0.00 meV per spin, where those energies span 1.0 meV per spin.", "All of one atom's couplings add up to: Mn +0.61 meV. In such a sum each counts as positive where it favours this order. In the model, parallel spins lie 0.96 meV per spin above this order, with the structure held.", "Cooled in UppASD, the model ends in another collinear order, 0.04 meV per spin below this order. That gain is 11.8% of the cooled state's energy. In that state the Mn–Mn pairs at 6.05 Å that are opposed in this order have a mean cosine of +0.99, and the Mn–Mn pairs at 6.05 Å that are parallel in this order have a mean cosine of −0.99.", "In a classical Monte Carlo (UppASD) the cooled state orders at 1.4 K, against 2.7 K in mean field. Since that state isn't the collinear order that was calculated, neither of its temperatures is given as a value. In one direction the order has next to no stiffness, so the Monte Carlo's figure depends much on the shape of the sample that was simulated, and isn't given as a value."]}, "run_times": {"this_property": ["r²SCAN+U+rVV10 single point, 15 runs (28 atoms, 12 k-points, spin-polarised): 11 to 22 s each on 16 vCPUs, summing to 4.3 min.", "r²SCAN+U+rVV10 single point, 2 runs (14 atoms, 24 k-points, spin-polarised): 28 to 36 s each on 4 vCPUs (Intel Xeon).", "UppASD, classical Heisenberg Monte Carlo temperature scan with the model's ground state (4 spins and 28 couplings per cell, supercells of some thousands of spins): 21 s on 16 vCPUs (Intel Xeon).", "Together these used 79 vCPU-minutes."]}}